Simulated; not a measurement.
{"formula": "VPd6Cd", "space_group": "P4/mmm", "property": "plasma frequency and Fermi velocity", "method": {"name": "r²SCAN", "program": "The DFT code and BoltzTraP2 26.3.1", "known_error": "In our tests on 28 metals, its plasma frequencies missed the measured ones by 13% in the median and were mostly too high, most of all in the magnets Fe and FeSn, at 1.7 and 2.6 times the measured."}, "notes": ["BoltzTraP2 interpolated the bands from 1391 irreducible k-points. The sums over the Fermi surface are at 300 K, without spin–orbit coupling. The plasma frequency is Drude's, unscreened. All electrons are taken to have one mean free path λ, which isn't calculated. Correlations that make electrons heavier are left out.", "These are the figures of the magnetic order that is given, and can change much with that order.", "The remaining notes are on the crystal's structure and ground state.", "r²SCAN can give a metal moments that are too large, or that the real one lacks, and can choose the wrong order."], "values": {"plasma_frequency_eV": 3.3, "rms_fermi_velocity_1e5_m_per_s": 3.13, "resistivity_times_mean_free_path_1e-16_ohm_m2": 16.0, "lowest_plasma_frequency_eV": 2.47, "highest_plasma_frequency_eV": 3.65, "resistivity_times_mean_free_path_along_best_axis_1e-16_ohm_m2": 13.8, "resistivity_times_mean_free_path_along_worst_axis_1e-16_ohm_m2": 23.5}, "structure": {"cell": {"a": 3.922, "c": 7.878}, "sites": [["V", "1a", 0, 0, 0], ["Pd", "1c", 0.5, 0.5, 0], ["Pd", "1d", 0.5, 0.5, 0.5], ["Pd", "4i", 0, 0.5, 0.2358], ["Cd", "1b", 0, 0, 0.5]], "relaxed_in": "r²SCAN", "starting_structure": "a calculated one from the Alexandria database"}, "ground_state": {"method": "r²SCAN", "program": "dft", "energy_above_hull_meV_per_atom": 0, "magnetic_order": "antiferromagnetic"}, "notes_on_the_results": {"notes": ["The plasma frequency is 3.65 eV in the ab plane and 2.47 along c, with a root mean square of 3.30. On their own k-mesh, these sums have 0.65 states per eV and atom at the Fermi level.", "The resistivity times λ is 13.8 × 10⁻¹⁶ Ω m² in the ab plane and 23.5 along c, with a harmonic mean of 16.0."]}, "run_times": {"this_property": ["r²SCAN single point with band energies, 18 runs (16 atoms, 392 k-points, spin-polarised): from 36 s (bands at 160 k-points) to 2.3 min (bands at 278 k-points) on 16 vCPUs, summing to 25 min.", "BoltzTraP2, band interpolation and Boltzmann transport, 5 runs (16 atoms): from 5 s (26 bands, 38 irreducible k-points) to 23 s (28 bands, 1,391 irreducible k-points) on 4 vCPUs (AMD EPYC), summing to 55 s.", "Together these used 6.7 vCPU-hours."]}}